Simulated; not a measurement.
{"formula": "SrRuO4F", "space_group": "C2/m", "property": "orbital make-up of the electronic states", "method": {"name": "r²SCAN, with Löwdin's projections of the states", "program": "our DFT code", "known_error": "In our tests on 61 crystals, our DFT code and VASP agreed within 0.05 eV on a centre and 1 point on a share nine times in ten, but another choice of orbitals often changes a share by 10 to 60% of itself, and typically moves a centre by 0.1 eV, or by 0.3 for an early metal's d and 0.7 for a metal's p."}, "notes": ["Our DFT code projects the states on free atoms' orbitals, made orthogonal by Löwdin's method, and our own script averages over energy, so counts and shares are approximate.", "A shell's centre is the mean energy of the middle 80% of its filled states, over all its element's atoms, and its marks are the means around their 10% and 90% points. Its count includes its share of the bonds, so a formally empty shell has one too.", "What a shell has below the lowest energy that is counted, as in the 2s bands of N, O and F, is left out, so its count can be short.", "Energies are from the valence-band top, and states are counted down to −12 eV. A shell may have gaps between its marks, so its centre is a mean and needn't be a level. Weight in a distant band can pull a mark far out, and the centre too.", "The shares of the highest filled and the lowest empty state are means over any states that are degenerate with them. Those within 0.3 eV can differ, since a flatter band nearby can outweigh that state.", "The rest of the states lies in shells that aren't named, such as most elements' outer s, or in no orbital, as between the atoms. Most metals' empty p shells aren't projected on, so their neighbours' counts and shares take in part of that weight.", "The empty d shell of Sr is projected on for the shares, and not for the counts.", "The d shell of Sr is wide enough to take in part of the neighbours' states, so its weight in the filled states can be too high.", "The remaining notes are on the crystal's structure and ground state.", "r²SCAN can choose the wrong magnetic order, or give one to a crystal that really has none."], "caution": "The crystal's structure or ground state is in some doubt; see the notes after the results.", "values": {"filled_shells": {"Ru 4d": {"electrons_per_atom": 5.2, "centre_eV": -6.55, "lower_mark_eV": -7.1, "upper_mark_eV": -3.5}, "O 2p": {"electrons_per_atom": 4.7, "centre_eV": -3.8, "lower_mark_eV": -6.8, "upper_mark_eV": -1.9}, "F 2p": {"electrons_per_atom": 5.7, "centre_eV": -3.4, "lower_mark_eV": -4.8, "upper_mark_eV": -2.5}}, "shares_within_0.3_eV_of_the_valence_band_top_percent": {"O 2p": 58, "Ru 4d": 37, "Sr 4d": 2, "the rest": 2}, "shares_within_0.3_eV_of_the_conduction_band_bottom_percent": {"O 2p": 55, "Ru 4d": 40, "Sr 4d": 2, "the rest": 3}, "shares_of_the_highest_filled_state_percent": {"O 2p": 58, "Ru 4d": 37, "Sr 4d": 3, "F 2p": 1, "the rest": 2}, "shares_of_the_lowest_empty_state_percent": {"O 2p": 55, "Ru 4d": 40, "Sr 4d": 1, "the rest": 3}}, "structure": {"cell": {"a": 8.531, "b": 7.898, "c": 7.286, "beta": 99.05}, "sites": [["Sr", "4i", 0.1995, 0, 0.1509], ["Ru", "4i", 0.3238, 0, 0.7306], ["O", "4i", 0.2156, 0, 0.5131], ["O", "4i", 0.4826, 0, 0.3159], ["O", "8j", 0.1681, 0.3215, 0.128], ["F", "4i", 0.0748, 0, 0.8254]], "relaxed_in": "r²SCAN", "starting_structure": "a calculated one from the Alexandria database"}, "ground_state": {"method": "r²SCAN", "program": "our DFT code", "energy_above_hull_meV_per_atom": 147, "magnetic_order": "antiferromagnetic"}, "notes_on_the_results": {"notes": ["The remaining notes are on the crystal's structure and ground state.", "The crystal's relaxation moved far from the starting structure.", "Against the structure on which the magnetic orders were first compared, the lowest one's relaxation strains the crystal by up to 1.4% and shifts atoms by up to 0.09 Å.", "Without a U, the gap in r²SCAN of a compound with moments on an open d shell can be several times too narrow.", "The ground state leaves out spin–orbit coupling, which is strong on Ru, and can change or remove the moments, and with them the order and any gap."]}, "run_times": {"this_property": ["Our DFT code, r²SCAN single point with density of states, 2 runs (28 atoms, 4×4×4 k-mesh, 392-point k-mesh for the density of states, spin-polarised): 2.5 to 2.6 min each on 16 vCPUs (AMD EPYC).", "Of these, the runs added for the analysis of the shells (methods run: r²SCAN) used 42 vCPU-minutes.", "Of these, the runs added for the analysis of the band edges (methods run: r²SCAN) used 40 vCPU-minutes.", "A calculation may also rest on runs that weren't added for it."]}}